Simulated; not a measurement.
{"molecule": "SnCl2(OH)2", "what": "The cross section and rate for the ionisation of dichlorodihydroxotin by electrons, with its polarisability, in the gas", "formula": "H2Cl2O2Sn", "ligands": {"OH": "hydroxo"}, "about": "Each species is calculated as one molecule in vacuum, in its lowest form found. Molecules are chosen to fill series, and some have never been made.", "series": ["The ions of MCl2(OH)2, in the gas", "The ions of Sn(OH)2X2, in the gas", "The ions of SnCl2X2, in the gas", "The ions of SnClₙ(OH)2, in the gas", "The ions of SnCl₄₋ₙ(OH)ₙ, in the gas", "The ions of SnCl2(OH)ₙ, in the gas"], "method": {"structure": "The lowest form found of the neutral, a singlet, from starts that the learned potential OrbMol-v2 proposed. It was relaxed in ωB97X-D3(BJ), in PySCF.", "cross_section": "The binary-encounter-Bethe (BEB) model of Kim and Rudd (Phys. Rev. A 50, 3954), a formula with no fitted constant, on the binding and kinetic energies of Hartree–Fock orbitals from PySCF 2.15.1. Those are in def2-TZVP. The level with the largest share (81%) of the orbital that ωB97X-D3(BJ)'s ion lacks is moved to ωB97M-V's vertical ionisation energy, as is any that lies above that, and the others keep Hartree–Fock's energies, which are often too deep. The rates depend strongly on those levels, so they're rougher than the peak. It's the total over all the ions that a collision gives, but leaves out excitation followed by autoionisation. Orbitals of like energies are listed together. Atoms beyond Ne have that basis uncontracted, and SBKJC core potentials, after Huo and Kim (Chem. Phys. Lett. 319, 576). Ionisation from those cores is left out.", "on_G₀W₀'s_levels": "The same sum, on ωB97X-D3(BJ)'s orbitals in that basis, with their binding energies from PySCF's G₀W₀ (density-fitted, by analytic continuation), and with no level moved. Each estimates a band of the photoelectron spectrum, without spin–orbit coupling, though beyond about 20 eV a real band often breaks up into satellites. Levels that DFT puts deeper than 40 eV only keep DFT's energies, and are marked so. A level's make-up is Löwdin's, in the free atoms' orbitals.", "dipole_and_polarisability": "ωB97M-V without its VV10 term, in PySCF, with all electrons in x2c-TZVPPall and diffuse functions. The polarisability is the electronic part alone, from the dipole in small static fields."}, "checks_against_measurements": ["On 13 measured peak cross sections of main-group molecules (etchants, CO2 and halides of Si, Ga, Ge and Sn), BEB on Hartree–Fock's levels is off by a mean of 1.54 Å² (20.6%), and it misses the limits that were set beforehand (20% in values, 50% in their differences, and 85% of those with the right sign). Its mean signed error is -9.8%, and its largest is 3.71 Å². Its differences between related molecules are 38% off, and 10 of the 11 that are clearly not zero have the right sign. On those 13, BEB on G₀W₀'s levels is off by 22.7%, and misses the limits too. On 7 more (alcohols, oxides of nitrogen and C2H2), which are too few to judge, the two are off by 12.5% and 20.6%, or 16.1% and 19.5% with a rough value for SiMe4.", "The rates, and the cross sections away from the peak, aren't checked.", "On 240 measured photoelectron bands up to 20 eV, of 50 small closed-shell molecules with no metal (matched in order), G₀W₀ is off by a mean of 0.24 eV (1.6%) and at most 1.0 eV, which passes the limit of 3% that was set beforehand. On 58 measured first bands of closed shells, many with heavy atoms, G₀W₀ is off by a mean of 0.15 eV (1.3%) and at most 0.5 eV, which passes the limit of 3% that was set beforehand. Radicals' aren't checked.", "On 16 measured polarisabilities (of hydrides, halides, three metallocenes and OsO4), ωB97M-V is off by a mean of 0.31 Å³ (3.6%), which passes the limit of 6% that was set beforehand, as do its trends. It had no case like this one, so this counts as unchecked."], "vertical_ionisation_energy_eV": {"ωB97M-V": 12.01, "PBE0-D3(BJ)": 11.44, "r²SCAN-D4": 10.99, "B2GP-PLYP-D3(BJ)": 11.98, "CCSD(T)": 12.13}, "Hartree–Fock_orbitals_[binding_eV,kinetic_eV,electrons]": [[13.1, 24.2, 4], [13.3, 29.0, 4], [13.7, 45.3, 2, "moved to the ionisation energy"], [14.1, 48.0, 2], [14.8, 48.3, 2], [15.0, 41.9, 2], [15.4, 41.8, 2], [17.3, 36.1, 2], [18.3, 51.6, 2], [20.0, 38.2, 2], [30.0, 14.4, 4], [36.2, 71.4, 4], [560.0, 794.5, 4]], "BEB_cross_section_Å²": {"15 eV": 0.793, "20 eV": 3.46, "30 eV": 7.47, "50 eV": 11.0, "70 eV": 11.9, "100 eV": 11.8, "200 eV": 9.57, "500 eV": 5.69, "1000 eV": 3.46}, "its_peak": {"eV": 80, "Å²": 12.0}, "BEB_rate_coefficient_for_Maxwellian_electrons_m³_per_s": {"kT = 2 eV": {"value": 1.1e-16, "with_the_methods'_highest_and_lowest_ionisation_energies": [1.1e-16, 1.3e-16]}, "kT = 3 eV": {"value": 1.3e-15, "with_the_methods'_highest_and_lowest_ionisation_energies": [1.3e-15, 1.5e-15]}, "kT = 5 eV": {"value": 1.2e-14, "with_the_methods'_highest_and_lowest_ionisation_energies": [1.1e-14, 1.2e-14]}, "kT = 10 eV": {"value": 7.2e-14, "with_the_methods'_highest_and_lowest_ionisation_energies": [7.2e-14, 7.4e-14]}}, "on_G₀W₀'s_levels": {"G₀W₀_levels_[binding_eV,kinetic_eV,electrons,make-up]": [[12.4, 35.2, 2, "70% Cl 3p, 29% O 2p"], [12.4, 39.3, 8, "59% Cl 3p, 40% O 2p"], [12.7, 36.1, 2, "61% Cl 3p, 38% O 2p"], [13.4, 42.0, 2, "51% O 2p, 39% Cl 3p"], [13.7, 39.9, 2, "47% O 2p, 38% Cl 3p"], [14.3, 30.7, 2, "55% Cl 3p, 28% O 2p"], [16.0, 35.2, 2, "37% Cl 3p, 33% O 2p"], [17.0, 52.7, 2, "72% O 2p"], [18.7, 35.8, 2, "52% O 2p, 21% Sn 5s"], [25.5, 14.7, 4, "86% Cl 3s"], [31.2, 71.5, 4, "74% O 2s"], [523.5, 793.9, 4, "100% O 1s", "DFT's"]], "BEB_cross_section_Å²": {"15 eV": 1.3, "20 eV": 4.34, "30 eV": 8.72, "50 eV": 12.5, "70 eV": 13.4, "100 eV": 13.2, "200 eV": 10.6, "500 eV": 6.26, "1000 eV": 3.8}, "its_peak": {"eV": 77, "Å²": 13.5}, "BEB_rate_coefficient_for_Maxwellian_electrons_m³_per_s": {"kT = 2 eV": 1.6e-16, "kT = 3 eV": 1.8e-15, "kT = 5 eV": 1.5e-14, "kT = 10 eV": 8.5e-14}, "agreement": "Its first level, at 12.25 eV, is 2% above ωB97M-V's vertical ionisation energy. Its peak is 12% above that on Hartree–Fock's levels, and its rate at kT = 3 eV is 35% above theirs."}, "in_ωB97M-V": {"dipole_moment_D": 0.46, "mean_polarisability_Å³": 10.8}, "atoms_in_ωB97X-D3(BJ)_Å": "Sn 0.000 0.000 0.000; Cl -0.645 2.004 0.902; Cl 2.206 -0.372 0.487; O -1.132 -1.378 0.733; H -1.635 -1.083 1.498; O -0.198 -0.012 -1.918; H 0.644 0.045 -2.381", "run_times": ["ωB97X-D3(BJ) relaxations of a neutral species, with its vibrations, and its single points in four functionals and with spin–orbit coupling, and its ions at that structure, its Hartree–Fock orbitals and its dipole in small fields, in PySCF (7 atoms): 731 s on 4 vCPUs (AMD EPYC).", "ωB97X-D3(BJ) single points of a neutral and its cation, with the neutral's Hartree–Fock orbitals and G0W0 levels, in PySCF (7 atoms): 58 s on 4 vCPUs (Intel Xeon)."]}